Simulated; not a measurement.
{"formula": "BaSrBiSbO6", "space_group": "F-43m", "property": "spin–orbit splittings at the band edges", "method": {"name": "r²SCAN with spin–orbit coupling", "program": "dft", "known_error": "In our tests on 11 semiconductors with no atom heavier than tellurium, r²SCAN's split-off energies were typically 5% under the measured ones (in Carrier and Wei, arXiv:cond-mat/0403409), while its gaps are usually too narrow, and its spin splittings have had only one test against measurement (Sakano et al., arXiv:1205.3005)."}, "notes": ["The bands, and so the gap, were made self-consistent with spin–orbit coupling, with no atom moved.", "The remaining notes are on the crystal's structure and ground state.", "With spin–orbit coupling a gap in r²SCAN is usually too narrow, so it needn't be nearer the real one than the gap without."], "values": {"r²SCAN_gap_without_the_coupling_eV": 2.23, "r²SCAN_gap_with_the_coupling_eV": 1.97, "valence_top_at": "X", "conduction_bottom_at": "L", "valence_spin_splitting_meV": 0, "valence_spin_splitting_coefficient_α_eV_Å": "under 0.05", "conduction_spin_splitting_meV": 0, "conduction_spin_splitting_coefficient_α_eV_Å": "under 0.05"}, "structure": {"cell": {"a": 8.525}, "sites": [["Ba", "4a", 0, 0, 0], ["Sr", "4b", 0.5, 0.5, 0.5], ["Bi", "4c", 0.25, 0.25, 0.25], ["Sb", "4d", 0.75, 0.75, 0.75], ["O", "24g", 0.5174, 0.25, 0.25]], "relaxed_in": "r²SCAN", "starting_structure": "a calculated one from the Materials Project"}, "ground_state": {"method": "r²SCAN", "program": "dft", "energy_above_hull_meV_per_atom": 61, "magnetic_order": "none"}, "notes_on_the_results": {"notes": ["Without the coupling, neither edge is a threefold level that lies clear of the other bands, so no split-off energy is given.", "Spins at the valence edge: the band's two branches lie within 1 meV of each other. Near X they have no splitting that is linear in k, or one with a coefficient under 0.05 eV Å.", "Spins at the conduction edge: the band's two branches lie within 1 meV of each other. Near L they have no splitting that is linear in k, or one with a coefficient under 0.05 eV Å. The fit gives about 0.013, which is too small to be resolved here.", "The remaining notes are on the crystal's structure and ground state.", "Another structure of this formula, one from the Materials Project in space group P-1, lies 43 meV per atom below the crystal.", "Without spin–orbit coupling, a wide gap in r²SCAN of an oxide of Bi is typically within about 10% of the measured edge of absorption."]}, "run_times": {"this_property": ["r²SCAN+SOC single point with band energies (10 atoms, 4×4×4 k-mesh, with a search for the band edges over many further k-points): 17 s on 16 vCPUs (Intel Xeon)."]}}